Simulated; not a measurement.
{"material": "amorphous SiO₂/largely crystalline HfO₂ with an oxide layer of Tc", "family": "dipole layers between amorphous silica and largely crystalline hafnia", "design": {"dopant": "Tc", "codopant": null, "share": 50}, "added_cations_1e14_per_cm2": {"Tc": 7.26}, "method": "Learned potentials made this structure. NEP89 quenched the two films, and PET-MAD relaxed them, and then, with every mass set to 25 u, melted the middle of the stack at 5000 K, held it at 3200 K for 4.5 ps, cooled it to 1400 K in 9 ps and then to 100 K, and relaxed it. r²SCAN at 500 eV (PAW, Γ point, dipole correction) then relaxed it for up to 12 steps, towards 0.12 eV/Å. Atoms tagged 0 stayed where the potentials put them, and those tagged 2 moved as one body. The undoped stacks' and crystalline oxides' values were calculated beforehand in the DFT code, with the same PAW files. A threshold shift is the vacuum step of a blank, which is the same stack with a layer of HfO₂, less this stack's. In trials with Tc alone, no chain of bonds joined the silica to the hafnia in 8 of 11 cells. The shift of such a cell is that of two separate faces with the oxide between them, and not of a bonded gate stack.", "check_against_measurements": "This method missed its check: for six elements, differences between mean shifts were 0.32 V off, where 0.25 was allowed and predicting no change gives 0.44. That supports a large change's direction, and not its size. The other quantities are unchecked. No measured shift was compared for Tc.", "limits": "There is no silicon channel, gate metal or fixed charge, and the layer was put at the interface by hand. The potentials have no explicit long-range electrostatics. PET-MAD's energies favour large dipoles more than r²SCAN's do, so it probably exaggerates differences between layers. The slab's free faces can set its gap. The melt's height is fixed by an assumed volume for each oxide, which the added thickness mostly repeats.", "note": "This is one small glass. Its step scatters from glass to glass by 0.6 to 1.2 V, depending on the layer, so only the mean of many is a prediction. A state's shares are as the DFT code divides it among the atoms, and another division would give other shares.", "zero_of_the_shifts": "The blank only adds HfO₂ to HfO₂, which should shift nothing, yet its vacuum step lies 0.26 ± 0.05 V from that of the stack with no layer, for an unknown cause. So the zero of these shifts is unsure by about that much, and those from the blank were mostly more negative than the measured ones.", "r2SCAN": {"vacuum_step_hafnia_less_silica_eV": -2.414, "slab_gap_eV": 1.38, "highest_filled_state_shares": {"O": 0.98, "Si": 0.0, "Hf": 0.0, "Tc": 0.02}, "lowest_empty_state_shares": {"O": 0.49, "Si": 0.0, "Hf": 0.03, "Tc": 0.49}, "threshold_shift_V": 0.889, "largest_force_left_eV_per_angstrom": 0.108, "dopants": {"Tc": {"effective_coordination_number": 3.84, "oxygen_bond_angstrom": 1.718, "share_of_its_oxygens_on_Si": 0.06, "share_of_its_oxygens_on_Hf": 0.36}}, "Si_O_Si_bridges": 47, "oxygens_on_one_Si": 2, "O_O_bonds": 0}, "structure_from_the_learned_potentials": {"cell_angstrom": [10.5, 10.5, 32.0], "elements": "O Si Si O O O Si O O O O Si O Si Si O Si Si O O O Si Si O O O O O O O O O Si O O O Si Si O O O Si O O O O Si O Si O Si O O O O Si O O Si Si O O Si Si O O Si O Si O O O Hf O O Hf O O Hf O O O Hf Hf Hf O O Hf O O Hf O O Hf O O O Hf O O O O O O Hf Hf O O O O O O O O O O O Hf Hf O O O O O O Hf Hf O O Hf O O Hf Hf Hf O O O O Hf O Hf Hf Hf O O O Tc O O Tc O O Tc O O O O O Tc O O O O O O O O O O O O Tc O Tc O O O Tc Tc", "tags": "110111100111101011111011101101111001010000000011000001100111110010010000122122112221122122111222111111122111211212221221112122122211222221111221111111111111111111111111111111111111", "positions_angstrom": [[1.735, 2.61, 9.286], [1.925, 8.17, 9.197], [0.545, 3.571, 8.645], [0.821, 2.342, 11.74], [10.232, 3.997, 9.995], [8.501, 2.809, 11.619], [4.87, 2.578, 11.436], [4.433, 6.752, 5.058], [5.133, 9.379, 5.554], [8.267, 9.792, 10.222], [4.858, 5.497, 9.296], [8.6, 6.568, 11.117], [9.688, 9.288, 12.306], [8.955, 9.348, 6.695], [5.504, 10.388, 12.978], [5.259, 4.156, 5.114], [0.29, 8.182, 11.821], [8.14, 9.291, 11.745], [8.989, 9.309, 18.701], [5.151, 2.191, 9.853], [7.961, 5.304, 11.836], [8.358, 6.497, 7.948], [3.892, 9.941, 10.785], [5.935, 3.685, 11.9], [3.338, 3.092, 11.455], [4.256, 7.725, 7.496], [8.791, 6.556, 9.501], [10.066, 6.746, 11.753], [6.817, 6.023, 7.872], [5.123, 1.379, 12.492], [7.632, 7.772, 11.593], [7.062, 10.09, 12.634], [5.844, 0.898, 9.132], [9.848, 2.943, 7.671], [9.446, 10.3, 7.909], [4.346, 9.448, 12.276], [4.066, 5.213, 5.492], [2.163, 2.164, 10.809], [5.896, 3.523, 7.525], [5.955, 1.586, 5.599], [10.474, 4.151, 5.382], [6.244, 3.152, 5.979], [1.408, 8.662, 7.732], [2.59, 8.597, 5.491], [10.284, 9.016, 5.769], [8.441, 7.936, 7.269], [7.382, 3.948, 11.264], [9.854, 1.357, 9.949], [6.064, 0.06, 6.213], [7.864, 3.404, 5.792], [1.165, 8.214, 6.199], [2.559, 4.74, 5.045], [1.379, 4.453, 7.548], [7.406, 1.268, 8.937], [2.802, 0.661, 10.821], [1.242, 4.994, 5.996], [0.971, 6.608, 6.028], [2.45, 6.624, 9.032], [9.948, 2.648, 10.923], [8.77, 0.439, 9.224], [5.369, 10.248, 10.166], [7.17, 4.129, 9.665], [9.262, 3.897, 6.456], [3.867, 6.323, 8.285], [3.246, 8.86, 9.81], [5.434, 0.229, 7.712], [4.122, 8.143, 5.898], [0.776, 8.476, 10.292], [6.134, 4.733, 8.586], [9.126, 5.378, 7.098], [7.634, 10.082, 6.056], [3.843, 5.244, 7.091], [2.314, 10.247, 22.88], [5.568, 7.703, 25.139], [5.567, 10.426, 24.945], [3.761, 2.434, 21.35], [9.067, 7.702, 25.137], [7.319, 5.216, 26.9], [0.244, 7.43, 21.494], [4.63, 4.301, 20.709], [9.07, 10.426, 24.946], [0.317, 2.776, 26.95], [9.067, 3.923, 26.527], [8.986, 4.838, 22.82], [7.431, 2.305, 21.224], [3.816, 5.217, 26.9], [9.066, 2.452, 25.137], [8.608, 4.751, 19.259], [3.817, 8.025, 26.952], [7.317, 2.775, 26.955], [8.989, 10.208, 22.816], [1.63, 1.247, 17.104], [2.029, 6.214, 21.29], [9.069, 9.172, 26.529], [0.318, 8.025, 26.952], [0.318, 10.467, 26.902], [7.317, 1.071, 19.375], [2.118, 4.955, 22.883], [3.823, 6.476, 13.626], [3.877, 1.175, 23.343], [7.434, 6.323, 23.287], [8.613, 0.755, 16.851], [0.246, 0.98, 23.289], [0.316, 5.217, 26.9], [2.068, 3.922, 26.527], [7.369, 7.505, 21.504], [5.694, 6.427, 21.422], [5.35, 10.244, 14.59], [7.317, 10.465, 26.902], [9.611, 5.847, 14.907], [7.396, 1.07, 23.225], [9.069, 5.176, 24.943], [5.52, 1.42, 21.366], [2.068, 10.425, 24.945], [5.568, 5.177, 24.944], [5.568, 2.452, 25.14], [0.498, 1.801, 19.504], [5.568, 3.923, 26.527], [7.317, 6.588, 25.426], [3.76, 3.722, 22.929], [4.441, 6.733, 19.196], [0.222, 6.32, 23.21], [2.068, 2.451, 25.137], [7.143, 3.802, 22.686], [3.818, 2.776, 26.953], [3.817, 1.336, 25.428], [5.399, 5.086, 22.824], [7.318, 8.024, 26.954], [2.067, 5.176, 24.944], [2.068, 9.172, 26.528], [2.117, 1.209, 21.492], [0.318, 3.758, 23.049], [0.317, 6.587, 25.426], [5.568, 9.173, 26.529], [0.316, 1.337, 25.427], [2.067, 7.703, 25.136], [3.817, 10.466, 26.903], [8.512, 3.446, 17.719], [3.755, 6.214, 23.381], [0.291, 2.258, 21.627], [2.675, 5.103, 18.438], [7.317, 1.337, 25.428], [3.817, 6.588, 25.426], [5.53, 10.409, 22.838], [9.13, 8.66, 21.454], [7.085, 6.255, 19.345], [7.085, 9.066, 22.808], [2.16, 6.541, 13.833], [9.011, 6.099, 21.151], [2.647, 9.528, 15.104], [8.45, 6.316, 16.042], [3.337, 2.001, 19.29], [7.076, 5.353, 15.84], [7.94, 2.274, 16.475], [4.014, 10.486, 17.235], [6.978, 3.776, 19.924], [6.263, 2.126, 16.494], [0.864, 8.979, 22.514], [8.039, 7.93, 15.753], [1.903, 1.083, 18.742], [6.641, 8.959, 20.123], [6.561, 9.603, 17.425], [0.681, 6.827, 19.479], [3.963, 9.279, 22.412], [9.108, 1.037, 21.338], [1.529, 8.018, 12.845], [0.181, 4.352, 19.086], [9.072, 6.092, 17.724], [5.301, 4.588, 18.018], [1.834, 6.685, 15.474], [1.875, 3.788, 20.981], [1.946, 9.95, 19.169], [1.555, 5.263, 19.639], [1.503, 5.109, 13.272], [5.447, 5.426, 19.45], [4.533, 7.972, 16.242], [8.438, 2.719, 14.932], [9.21, 3.545, 21.085], [7.423, 9.903, 18.833], [4.154, 9.552, 15.834]]}, "structure_after_r2SCAN": {"cell_angstrom": [10.5, 10.5, 32.0], "elements": "O Si Si O O O Si O O O O Si O Si Si O Si Si O O O Si Si O O O O O O O O O Si O O O Si Si O O O Si O O O O Si O Si O Si O O O O Si O O Si Si O O Si Si O O Si O Si O O O Hf O O Hf O O Hf O O O Hf Hf Hf O O Hf O O Hf O O Hf O O O Hf O O O O O O Hf Hf O O O O O O O O O O O Hf Hf O O O O O O Hf Hf O O Hf O O Hf Hf Hf O O O O Hf O Hf Hf Hf O O O Tc O O Tc O O Tc O O O O O Tc O O O O O O O O O O O O Tc O Tc O O O Tc Tc", "tags": "110111100111101011111011101101111001010000000011000001100111110010010000122122112221122122111222111111122111211212221221112122122211222221111221111111111111111111111111111111111111", "positions_angstrom": [[1.731, 2.616, 9.287], [1.936, 8.183, 9.192], [0.545, 3.571, 8.645], [0.813, 2.352, 11.739], [10.224, 3.989, 9.993], [8.482, 2.79, 11.596], [4.873, 2.637, 11.4], [4.433, 6.752, 5.058], [5.133, 9.379, 5.554], [8.237, 9.768, 10.181], [4.856, 5.493, 9.295], [8.66, 6.571, 11.112], [9.673, 9.333, 12.273], [8.955, 9.348, 6.695], [5.506, 10.443, 12.92], [5.259, 4.156, 5.114], [0.304, 8.245, 11.823], [8.132, 9.289, 11.711], [9.111, 10.081, 18.439], [5.155, 2.23, 9.825], [8.047, 5.291, 11.828], [8.358, 6.497, 7.948], [3.884, 9.975, 10.765], [5.935, 3.75, 11.872], [3.335, 3.126, 11.432], [4.256, 7.725, 7.496], [8.825, 6.563, 9.495], [10.121, 6.788, 11.761], [6.817, 6.023, 7.872], [5.145, 1.438, 12.448], [7.666, 7.755, 11.599], [7.05, 10.099, 12.585], [5.845, 0.923, 9.119], [9.848, 2.943, 7.671], [9.446, 10.3, 7.909], [4.331, 9.508, 12.267], [4.066, 5.213, 5.492], [2.158, 2.188, 10.812], [5.896, 3.523, 7.525], [5.955, 1.586, 5.599], [10.474, 4.151, 5.382], [6.244, 3.152, 5.979], [1.408, 8.662, 7.732], [2.59, 8.597, 5.491], [10.284, 9.016, 5.769], [8.441, 7.936, 7.269], [7.4, 3.966, 11.25], [9.851, 1.334, 9.958], [6.064, 0.06, 6.213], [7.864, 3.404, 5.792], [1.165, 8.214, 6.199], [2.559, 4.74, 5.045], [1.379, 4.453, 7.548], [7.41, 1.282, 8.928], [2.794, 0.687, 10.81], [1.242, 4.994, 5.996], [0.971, 6.608, 6.028], [2.456, 6.634, 9.038], [9.938, 2.637, 10.915], [8.762, 0.435, 9.216], [5.367, 10.288, 10.165], [7.186, 4.145, 9.656], [9.262, 3.897, 6.456], [3.867, 6.323, 8.285], [3.26, 8.884, 9.793], [5.434, 0.229, 7.712], [4.122, 8.143, 5.898], [0.802, 8.507, 10.297], [6.134, 4.733, 8.586], [9.126, 5.378, 7.098], [7.634, 10.082, 6.056], [3.843, 5.244, 7.091], [2.237, 10.858, 22.465], [5.462, 8.272, 24.738], [5.461, 10.996, 24.544], [3.661, 3.032, 20.91], [8.962, 8.272, 24.736], [7.214, 5.786, 26.499], [0.201, 7.997, 21.051], [4.533, 4.903, 20.352], [8.964, 10.995, 24.545], [0.211, 3.345, 26.549], [8.962, 4.493, 26.126], [8.886, 5.444, 22.408], [7.313, 2.95, 20.784], [3.711, 5.786, 26.499], [8.96, 3.021, 24.736], [8.483, 5.425, 18.857], [3.711, 8.594, 26.551], [7.212, 3.344, 26.554], [8.809, 10.845, 22.442], [1.621, 1.776, 16.681], [1.915, 6.734, 20.87], [8.963, 9.742, 26.128], [0.212, 8.594, 26.551], [0.213, 11.037, 26.502], [7.234, 1.766, 18.932], [1.987, 5.511, 22.482], [3.991, 7.185, 13.902], [3.786, 1.776, 22.951], [7.401, 6.946, 22.888], [8.635, 1.456, 16.591], [0.141, 1.49, 22.858], [0.211, 5.787, 26.499], [1.963, 4.492, 26.126], [7.295, 8.116, 21.097], [5.632, 7.027, 21.058], [5.383, 10.37, 14.548], [7.212, 11.035, 26.501], [9.853, 6.409, 14.7], [7.266, 1.696, 22.853], [8.964, 5.746, 24.542], [5.427, 2.052, 20.951], [1.963, 10.995, 24.544], [5.463, 5.746, 24.543], [5.463, 3.021, 24.739], [0.411, 2.358, 19.072], [5.463, 4.493, 26.126], [7.212, 7.157, 25.026], [3.619, 4.291, 22.523], [4.242, 7.318, 18.941], [0.128, 6.902, 22.797], [1.963, 3.02, 24.736], [7.049, 4.42, 22.284], [3.712, 3.345, 26.552], [3.712, 1.906, 25.027], [5.259, 5.661, 22.405], [7.213, 8.594, 26.553], [1.961, 5.746, 24.543], [1.962, 9.742, 26.127], [2.015, 1.824, 21.091], [0.204, 4.304, 22.638], [0.211, 7.156, 25.025], [5.463, 9.742, 26.128], [0.211, 1.906, 25.026], [1.962, 8.272, 24.735], [3.712, 11.036, 26.502], [8.336, 4.187, 17.284], [3.636, 6.783, 22.973], [0.169, 2.817, 21.186], [2.607, 5.569, 18.053], [7.211, 1.906, 25.028], [3.712, 7.157, 25.025], [5.419, 11.035, 22.424], [9.101, 9.227, 21.242], [6.952, 6.931, 18.944], [6.952, 9.686, 22.388], [2.335, 6.946, 14.014], [8.924, 6.701, 20.709], [2.698, 9.743, 15.168], [8.654, 7.062, 15.695], [3.238, 2.601, 18.878], [7.198, 6.266, 15.392], [7.934, 2.923, 16.062], [4.095, 11.04, 17.108], [6.862, 4.465, 19.548], [6.273, 2.717, 15.924], [1.047, 9.448, 21.937], [8.486, 8.698, 15.345], [1.836, 1.638, 18.325], [6.729, 9.646, 19.714], [6.723, 10.147, 17.019], [0.72, 7.42, 18.996], [3.898, 9.906, 21.985], [8.962, 1.645, 20.939], [1.525, 8.214, 12.893], [0.068, 4.932, 18.606], [9.063, 6.825, 17.454], [5.199, 5.243, 17.633], [1.905, 7.048, 15.639], [1.751, 4.362, 20.535], [1.902, 10.515, 18.771], [1.434, 5.806, 19.191], [2.001, 5.407, 13.453], [5.333, 6.066, 19.072], [4.61, 8.386, 16.525], [8.573, 3.34, 14.569], [9.114, 4.153, 20.655], [7.511, 10.596, 18.428], [4.211, 9.878, 15.876]]}, "run_times": ["melt and quench of 2 cells with the learned potential PET-MAD, 64 runs (180 atoms): 2,883 to 8,793 s each on 4 vCPUs (AMD EPYC, Intel Xeon).", "r²SCAN relaxation, 114 runs (180 atoms): 167 to 1,161 s each on 16 vCPUs (AMD EPYC, Intel Xeon).", "HSE06 single point, 4 runs (180 atoms): 916 to 1,909 s each on 16 vCPUs (AMD EPYC, Intel Xeon).", "r²SCAN relaxation (180 atoms): 895 s on 16 vCPUs (AMD EPYC)."]}